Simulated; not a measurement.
{"formula": "CaRu2Ge2", "space_group": "I4/mmm", "property": "surface energy and work function", "of": {"face": "(1 0 1)", "termination": "Ge, with Ru at 0.45 Å beneath it as cut"}, "method": {"name": "r²SCAN on a slab", "program": "dft", "known_error": "In our r²SCAN tests, work functions were 0.2 eV too low on average and up to 0.7 (37 faces of 16 crystals), and five elements' mean surface energies within 21% of measurement; compounds' are untested."}, "notes": ["The surface stress is rough: in our test on one face of a metal, it went from 0.8 to 1.9 N/m with the mesh and the thickness.", "The slab is bare and stoichiometric. A learned potential (PET-OMat) chose its cut and starting positions, from which r²SCAN relaxed it. A reconstruction may have been missed, and no other thickness was tried."], "caution": "The crystal's structure or ground state is in some doubt; see the notes after the results.", "values": {"surface_energy_J_per_m2": 1.79, "work_function_eV": 4.7, "tensile_surface_stress_averaged_over_directions_N_per_m": 0.1, "outer_atoms_move_out_from_slab_middle_A": {"Ge": 0.03}}, "structure": {"cell": {"a": 4.259, "c": 9.948}, "sites": [["Ca", "2a", 0, 0, 0], ["Ru", "4d", 0, 0.5, 0.25], ["Ge", "4e", 0, 0, 0.3662]], "relaxed_in": "r²SCAN", "starting_structure": "a calculated one from the Materials Project", "slab": {"atoms": 20, "thickness_A": 15.7, "surface_cell": {"a": 4.26, "b": 5.81, "gamma": 111.5}}}, "ground_state": {"method": "r²SCAN", "program": "dft", "energy_above_hull_meV_per_atom": 0, "magnetic_order": "none"}, "notes_on_the_results": {"notes": ["The cut breaks 17.4 Ca–Ge (3.29 Å), 8.7 Ca–Ru (3.27 Å), 8.7 Ru–Ge (2.42 Å), 8.7 Ru–Ru (3.01 Å) and 4.3 Ge–Ge (2.66 Å) bonds per nm², for the two new faces together.", "Another cut of this face gives 1.88 J/m².", "The remaining notes are on the crystal's structure and ground state.", "Learned potentials relaxed some other structures of this formula and put them higher, and DFT didn't calculate them, so one may still be lower."]}, "run_times": {"this_property": ["The learned potential PET-OMat, first guess at the structure, which DFT may not use (5 atoms): 9 s on 4 vCPUs (AMD EPYC).", "The learned potential PET-OMat, screening and relaxations of candidate slabs, 3 runs (at most 112 atoms): from 48 s (1 face) to 1.9 min (12 faces) on 16 vCPUs (AMD EPYC), summing to 3.6 min.", "r²SCAN relaxation in a fixed cell, 5 runs (cell with vacuum): from 12 s (15 atoms, 81 k-points, 4 steps) to 57 s (30 atoms, 45 k-points, 6 steps) on 16 vCPUs (AMD EPYC), summing to 3.0 min.", "r²SCAN single point, 4 runs: from 35 s (5 atoms, 2,873 k-points) to 49 s (5 atoms, 2,275 k-points) on 4 vCPUs (AMD EPYC), summing to 2.7 min.", "r²SCAN single point, 6 runs: from 17 s (10 atoms, 1,134 k-points) to 85 s (30 atoms, 81 k-points, cell with vacuum) on 16 vCPUs, summing to 4.5 min.", "Together these used 3.2 vCPU-hours.", "These runs were for 5 cuts of its faces together."]}}